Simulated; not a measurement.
{"formula": "Sc2MgAu4In", "space_group": "R-3m", "property": "optical response and colour of a metal", "method": {"name": "r²SCAN", "program": "dft", "known_error": "In our tests on 21 metals, its reflectance near 633 nm missed the measured one by 4 percentage points in the median, but by 19 to 28 in copper, TiN and AuAl₂, and in an earlier test by 38 in VN."}, "notes": ["The spectrum is that of independent particles, without local fields or spin–orbit coupling. The free electrons' damping isn't calculated, but taken as 0.1 eV. The transitions between bands are smeared by 0.1 eV, and their lifetimes, which would smooth peaks and dips, are left out.", "A reflectance is a flat surface's at normal incidence, and the colour is that of its mirror reflection in daylight. They and ε are means over polarisations. The film is free-standing and has that mean ε, and the sunlight is AM1.5G. The sphere is far smaller than the wavelength, and a value for a range is a mean over photon energy.", "r²SCAN puts the filled d bands of Au too high, so any transitions from them begin too low, in a true metal by some tenths of an eV.", "The lowest plasmon is taken as the first energy at which ε₁ rises through zero with an ε₂ under 2, or under 5 if that zero is sharp. The strongest peak of energy loss can lie far higher. Over 8 eV ε₁ often grazes zero, so the plasmon can be many eV wide, and another zero could have counted. Its energy hasn't been tested against measurement."], "structure": {"cell": {"a": 4.726, "c": 23.285}, "sites": [["Sc", "6c", 0, 0, 0.2482], ["Mg", "3a", 0, 0, 0], ["Au", "6c", 0, 0, 0.1198], ["Au", "6c", 0, 0, 0.3703], ["In", "3b", 0, 0, 0.5]], "relaxed_in": "r²SCAN", "starting_structure": "a calculated one from the Alexandria database"}, "values": {"unscreened_plasma_energy_of_free_electrons_eV": 4.76, "least_unscreened_plasma_energy_over_polarisations_eV": 4.63, "polarisation_of_plasmon_and_onset": "none, as they are those of the mean ε", "lowest_plasmon_eV": 11.35, "interband_onset_eV": null, "reflectance_percent": {"450 nm": 46, "550 nm": 49, "633 nm": 58, "650 nm": 60}, "permittivity_at_633_nm": {"ε1": -6.2, "ε2": 11}, "interband_ε2": {"0.5 eV": 136, "0.75 eV": 53, "1 eV": 31, "1.25 eV": 21, "1.5 eV": 13, "2 eV": 10, "3 eV": 11, "5 eV": 8.0}, "plasmonic_quality_−ε1/ε2_at_633_nm": 0.59, "colour_CIELAB": {"L*": 76, "a*": 6, "b*": 5, "C*": 8}, "sunlight_absorbed_by_an_opaque_piece_percent": 34, "daylight_through_a_10_nm_film_percent": 39, "width_of_hyperbolic_range_eV": 0.0, "absorption_of_a_small_sphere_in_water_um2_per_um3": {"400 to 700 nm": 23, "700 to 1350 nm": 4.7}, "mean_interband_ε2_from_800_to_2500_nm": 41}, "ground_state": {"method": "r²SCAN", "program": "dft", "energy_above_hull_meV_per_atom": 17, "magnetic_order": "none"}, "notes_on_the_results": {"notes": ["The free electrons' plasma energy is 4.76 eV (4.8 across c and 4.6 along c). With the transitions between bands, the lowest plasmon lies at 11.35 eV, where the mean ε₁ rises through zero and ε₂, with the free electrons' part, is 1.2.", "The mean ε₂ of the transitions between bands is already over 1 at 0.3 eV, the lowest energy that is looked at, so no onset is given. A clear window, in which it stays under 1 just above the plasmon, is looked for only where the plasmon lies under 5 eV.", "At 633 nm, depending on the polarisation, it reflects 60% across c and 55% along c, a contrast of 5 points.", "The absorption of a small sphere of it in water has no strong, clear peak between 0.5 and 5 eV, but rises to 61 μm² per μm³ by 5 eV. The sphere's plasmon needs ε₁ near −3.5 and a small ε₂.", "From 2.39 eV to 2.56 eV, ε₁ is negative for one polarisation and positive for another. But to count as hyperbolic it has to be larger in size than ε₂ in both, and no such range is 0.05 eV wide. Within that stretch it comes nearest at 2.44 eV, where ε is −1.6 + 9.6i across c and 0.08 + 12i along c."]}, "run_times": {"this_property": ["r²SCAN single point with independent-particle optics (8 atoms, 500 k-points, 117 bands, k·p interpolation between the k-points): 71 s on 4 vCPUs (AMD EPYC)."]}}